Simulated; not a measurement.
{"formula": "La6ZnSb2", "space_group": "P-62m", "property": "a calculation that gave no result", "of": {"calculation": "magnetocrystalline anisotropy", "settings": {"functional": "r2SCAN", "self-consistent": false}}, "method": {"name": "magnetocrystalline anisotropy, for the crystal as relaxed in r²SCAN+rVV10", "program": "dft"}, "notes": ["The remaining notes are on the crystal's structure and ground state.", "r²SCAN+rVV10 can give a metal moments that are too large, or that the real one lacks, and can choose the wrong order."], "structure": {"cell": {"a": 8.646, "c": 4.518}, "sites": [["La", "3f", 0.4191, 0, 0], ["La", "3g", 0.758, 0, 0.5], ["Zn", "1a", 0, 0, 0], ["Sb", "2d", "1/3", "2/3", 0.5]], "relaxed_in": "r²SCAN+rVV10", "starting_structure": "a calculated one from the Alexandria database"}, "ground_state": {"method": "r²SCAN+rVV10", "program": "dft", "energy_above_hull_meV_per_atom": 25, "magnetic_order": "ferromagnetic"}, "notes_on_the_results": {"notes": ["The anisotropy is not settled, since the spins' response to spin–orbit coupling could not be solved."]}, "run_times": {"this_calculation": ["r²SCAN single point with force-theorem magnetic anisotropy, stopped by an error (9 atoms, 200 k-points, spin-polarised): 75 s on 16 vCPUs (AMD EPYC)."]}}